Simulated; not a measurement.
{"formula": "Y2ScAuN", "space_group": "P4/mmm", "property": "relaxed structure and formation energy", "method": {"name": "r²SCAN", "program": "our DFT code", "known_error": "On compounds other than oxides and halides in our tests, it missed measured formation enthalpies by 0.06 eV per atom and volumes by 1.6% on average. Its competing phases and elements may have used any of our builds. Put on one zero, their energies agreed within 0.13 meV per atom in nine of ten, but about one magnetic run in fifty ended in another state."}, "notes": ["A learned potential took the relaxation's first steps, and DFT finished it. No distortion of lower symmetry was looked for, except any that an order of spins or orbitals brings, so the crystal may be unstable against one.", "The values with spin–orbit coupling rest on a further run, with no atom moved. All the others leave it out. In our tests on six compounds, our DFT code and VASP differed by 0.01 eV per atom on average in the coupling's effect on the formation energy.", "The hull is built from a list of measured and predicted phases of these elements, in the same method. Most of those were relaxed by a learned potential and then loosely by DFT, which in a few left the potential's cell as it was.", "In our tests the cohesive energies of 22 transition metals missed by 0.4 eV per atom on average, and a compound carries its elements' errors in proportion.", "The states at the Fermi level are averaged over about 0.1 eV.", "The formation energy is relative to hcp Y (ferromagnetic in r²SCAN, unlike the real metal; the moments lower that metal by about 40 meV per Y atom), hcp Sc (ferromagnetic in r²SCAN, unlike the real metal; the moments lower that metal by about 40 meV per Sc atom), fcc Au and N₂ molecules.", "Our list of phases has no other structure of this formula, so none was compared."], "values": {"formation_energy_eV_per_atom": -1.197, "energy_above_hull_meV_per_atom": 100, "cohesive_energy_eV_per_atom": 5.29, "band_gap_eV": 0.0, "states_at_fermi_level_per_eV_per_atom": 0.44, "unenhanced_sommerfeld_coefficient_mJ_per_K2_per_mol_of_atoms": 1.03, "density_g_per_cm3": 7.25, "volume_Å3_per_atom": 19.87, "magnetic_order": "none", "formation_energy_with_spin_orbit_eV_per_atom": -1.215, "band_gap_with_spin_orbit_eV": 0.0, "states_at_fermi_level_with_spin_orbit_per_eV_per_atom": 0.48, "dimensions_of_bonding": 3, "is_polar": false, "nearest_neighbours_Å": {"Sc–N": 2.13, "Y–N": 2.41, "Y–Au": 3.22}, "neighbours": {"Y": "2 N at 2.41 Å (180° apart), 4 Sc at 3.22 Å, 4 Au at 3.22 Å and 4 Y at 3.41 Å", "Sc": "2 N at 2.13 Å (180° apart), 8 Y at 3.22 Å and 4 Au at 3.41 Å", "Au": "8 Y at 3.22 Å and 4 Sc at 3.41 Å [cuboctahedron]", "N": "2 Sc at 2.13 Å (180° apart) and 4 Y at 2.41 Å [NSc₂Y₄ octahedron]"}, "lowest_mixture_of_other_formulas": [{"formula": "Y2Au", "space_group": "Pnma", "share_of_atoms": 0.6, "formation_energy_eV_per_atom": -0.709, "structure_is_from": "the Materials Project"}, {"formula": "ScN", "space_group": "Fm-3m", "share_of_atoms": 0.4, "formation_energy_eV_per_atom": -2.18, "structure_is_from": "the Materials Project"}], "energy_above_that_mixture_meV_per_atom": 100}, "structure": {"cell": {"a": 4.829, "c": 4.261}, "sites": [["Y", "2e", 0, 0.5, 0.5], ["Sc", "1a", 0, 0, 0], ["Au", "1c", 0.5, 0.5, 0], ["N", "1b", 0, 0, 0.5]], "relaxed_in": "r²SCAN", "before_relaxation": {"source": "a calculated one from the Alexandria database", "space_group": "P4/mmm", "cell": {"a": 4.863, "c": 4.272}, "sites": [["Y", "2e", 0, 0.5, 0.5], ["Sc", "1a", 0, 0, 0], ["Au", "1c", 0.5, 0.5, 0], ["N", "1b", 0, 0, 0.5]]}}, "notes_on_the_results": {"notes": ["No lower state came from starting with parallel spins."]}, "run_times": {"relaxation_and_ground_state": ["The learned potential PET-MAD, first guess at the structure, which DFT may not use (5 atoms): 14 s on 4 vCPUs (Intel Xeon).", "Our DFT code, r²SCAN single point, 5 runs (5 atoms): from 6 s (300 k-points, light settings) to 10 s (300 k-points, spin-polarised, light settings) on 4 vCPUs (AMD EPYC), summing to 42 s.", "Our DFT code, r²SCAN relaxation (5 atoms, 384 k-points, 5 steps): 12 s on 4 vCPUs (AMD EPYC).", "Our DFT code, r²SCAN single point with band energies (5 atoms, 432 k-points, bands at 210 k-points): 13 s on 4 vCPUs (AMD EPYC).", "Our DFT code, r²SCAN single point with density of states (5 atoms, 250 k-points, 2,000-point k-mesh for the density of states): 10 s on 4 vCPUs (AMD EPYC).", "Our DFT code, r²SCAN+SOC single point with density of states (5 atoms, 250 k-points, 2,000-point k-mesh for the density of states): 12 s on 16 vCPUs (AMD EPYC).", "Together these used 9.3 vCPU-minutes."]}}